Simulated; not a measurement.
{"formula": "SrPd3Hf4O12", "space_group": "Im-3", "property": "effective masses", "method": {"name": "r²SCAN without spin–orbit coupling or phonons, as the bare bands' conductivity masses, averaged over each edge's carriers at 300 K", "program": "The DFT code and BoltzTraP2 26.3.1"}, "notes": ["The distance to the next band is the least at one k-point, among the states within 0.1 eV of the edge.", "Coordinates of k are in the reciprocal axes of the conventional cell.", "The remaining notes are on the crystal's structure and ground state.", "In our tests on compounds of Rh, Ir, Pd, Pt or Au with oxygen or a halogen, the gap in r²SCAN was typically 30 to 50% narrower than HSE06's, which may itself be too wide."], "caution": "Some of these results are doubtful; see the notes after them.", "structure": {"cell": {"a": 7.849}, "sites": [["Sr", "2a", 0, 0, 0], ["Pd", "6b", 0, 0.5, 0.5], ["Hf", "8c", 0.25, 0.25, 0.25], ["O", "24g", 0, 0.1715, 0.3007]], "relaxed_in": "r²SCAN", "starting_structure": "a calculated one from the Alexandria database"}, "values": {"electron_mass_mₑ": 1.5, "electron_density_of_states_mass_mₑ": 3.1, "effective_density_of_conduction_states_at_300_K_per_cm3": 1.4e+20, "conduction_bottom_at": "Γ", "distance_to_the_next_conduction_band_eV": 0.0, "hole_mass_mₑ": 7.3, "hole_density_of_states_mass_mₑ": 12, "effective_density_of_valence_states_at_300_K_per_cm3": 1.1e+21, "valence_top_at": "near k = (0.23, 0, 0)", "distance_to_the_next_valence_band_eV": 0.05}, "ground_state": {"method": "r²SCAN", "program": "dft", "energy_above_hull_meV_per_atom": 83, "magnetic_order": "none"}, "notes_on_the_results": {"notes": ["Three bands meet at the conduction bottom, to within 5 meV.", "The valence band comes within 0.02 eV of its top at Γ too.", "The gap of these bands, 1.49 eV, is well under HSE06's with spin–orbit coupling, 2.98, so their edges may be other states than the real ones, or have other shapes."], "on_the_method": {"known_error": "We have no test on bands as narrow as its holes', whose masses depend strongly on the functional, and whose real carriers often hop as small polarons."}}, "run_times": {"this_property": ["r²SCAN single point with band energies, 2 runs (20 atoms, 32 k-points): 9 s (bands at 1 k-point) and 15 s (bands at 18 k-points) on 4 vCPUs (AMD EPYC).", "r²SCAN single point with band energies, 4 runs (20 atoms, 32 k-points): from 13 s (bands at 100 k-points) to 34 s (bands at 320 k-points) on 16 vCPUs (AMD EPYC), summing to 93 s.", "BoltzTraP2, band interpolation and Boltzmann transport (20 atoms, 9 bands, 215 irreducible k-points): 5 s on 4 vCPUs (AMD EPYC).", "Together these used 27 vCPU-minutes."]}}